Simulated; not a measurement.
{"formula": "Cu2MnSnTeSe3", "space_group": "Cm", "property": "dielectric response", "method": {"name": "PBEsol+U (U = 3.9 eV on Mn) perturbation theory, at 0 K", "program": "dft", "known_error": "In our tests of PBEsol on magnetic insulators, nearly all with a U, the electronic permittivity was typically 17% above the measured one (17 crystals, whose mean errors ran from 5 to 40%), and the static one typically 15% off, mostly too high, and at worst by about 43% (19, many measured at room temperature)."}, "notes": ["The values leave out spin–orbit coupling.", "The remaining notes are on the crystal's structure and ground state.", "r²SCAN+rVV10 can choose the wrong magnetic order, or give one to a crystal that really has none."], "caution": "The crystal's structure or ground state is in some doubt; see the notes after the results.", "structure": {"cell": {"a": 8.263, "b": 8.247, "c": 7.08, "beta": 125.23}, "sites": [["Cu", "4b", 0, 0.2373, 0], ["Mn", "2a", 0.5012, 0, 0.5307], ["Sn", "2a", 0.0159, 0, 0.5142], ["Te", "2a", 0.6082, 0, 0.2331], ["Se", "2a", 0.1284, 0, 0.241], ["Se", "4b", 0.1432, 0.2508, 0.7851]], "relaxed_in": "r²SCAN+rVV10", "starting_structure": "a calculated one from the Open Quantum Materials Database"}, "values": {"static_permittivity": null, "electronic_permittivity": null, "ionic_permittivity": null, "refractive_index": null, "principal_refractive_indices": null, "birefringence": null, "reflectance_below_the_gap": null, "electronic_polarisability_Å3_per_formula_unit": null, "static_permittivity_tensor": null, "electronic_permittivity_tensor": null, "born_charges_e": null, "infrared_active_frequencies_cm-1": null, "permittivity_that_each_adds": null, "other_optical_frequencies_cm-1": null, "highest_polar_longitudinal_frequency_cm-1": null}, "ground_state": {"method": "r²SCAN+rVV10", "program": "dft", "energy_above_hull_meV_per_atom": 41, "magnetic_order": "antiferromagnetic"}, "notes_on_the_results": {"notes": ["No permittivity is given. In r²SCAN+rVV10 the gap is under 0.3 eV, so the crystal was relaxed again in PBEsol+U, with a U of 3.9 eV on Mn. These results are for that crystal, and the structure that is given is the one from which it began. The new cell is 0.4% larger, and its gap on the k-mesh is 0.03 eV. In PBEsol+U the crystal has no gap, so it screens a steady field completely.", "The remaining notes are on the crystal's structure and ground state.", "The ground state's band edges weren't searched for again with spin–orbit coupling, so its gap with that may be too wide.", "Calculated moments can open a gap as narrow as this crystal's in one that is really a metal, as r²SCAN's do in TaSe₂, though a real gap may also be wider."]}, "run_times": {"this_property": ["r²SCAN+U+rVV10 single point, 6 runs (16 atoms, spin-polarised): from 7 s (18 k-points, light settings) to 44 s (144 k-points) on 16 vCPUs, summing to 2.0 min.", "r²SCAN+U+rVV10 search for the lowest filling of the orbitals, 2 runs (16 atoms, 8 k-points, spin-polarised, light settings): 69 to 76 s each on 4 vCPUs (Intel Xeon).", "r²SCAN+U+rVV10 relaxation (16 atoms, 60 k-points, spin-polarised, 5 steps): 26 s on 16 vCPUs (AMD EPYC).", "PBEsol+U single point, 4 runs (16 atoms, spin-polarised): from 23 s (18 k-points, light settings) to 1.7 min (32 k-points) on 4 vCPUs (Intel Xeon), summing to 4.0 min.", "PBEsol+U single point (16 atoms, 252 k-points, spin-polarised): 94 s on 16 vCPUs (Intel Xeon).", "PBEsol+U search for the lowest filling of the orbitals, 2 runs (16 atoms, 8 k-points, spin-polarised, light settings): 54 s to 1.9 min each on 4 vCPUs (Intel Xeon).", "PBEsol+U relaxation (16 atoms, 120 k-points, spin-polarised, 6 steps): 43 s on 16 vCPUs (AMD EPYC).", "PBEsol+U single point with band energies, 3 runs (16 atoms, 252 k-points, spin-polarised): from 55 s (bands at 15 k-points) to 2.5 min (bands at 313 k-points) on 16 vCPUs (AMD EPYC), summing to 4.4 min.", "Together these used 3.0 vCPU-hours."]}}